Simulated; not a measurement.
{"formula": "K4BiPu3O12", "space_group": "I4/mmm", "property": "magnetic ground state among collinear orders", "method": {"name": "r²SCAN", "program": "dft", "known_error": "On compounds of Ce, Yb and the actinides in our tests, it told rightly whether a magnet has a net moment or is an antiferromagnet in 29 of 41, and gave moments to 30 of 43 that have no magnetic order."}, "notes": ["The moments are spins alone, and a site's is that within a sphere whose radius is about 0.4 of its atom's shortest bond.", "A label such as Pu1 counts that element's sites, in the structure's order.", "The values with spin–orbit coupling rest on a further run, with no atom moved and the spins started along c. All the others leave it out. A small change in an actinide's spin doesn't show that the coupling matters little.", "A partly filled 5f shell has several states in r²SCAN, and a calculation can end in one that is up to 0.1 eV per atom above the lowest, with another gap and another ranking of the magnetic orders. An order of the 5f electrons can distort a crystal far more here than it really does: in our tests it strained a cubic one by 3.5%.", "The moments on plutonium are the spins alone, without the orbital moment, which opposes the spin and is usually as large or larger. The real moments on plutonium, and their order, may be quite different, or they may vanish.", "r²SCAN puts the filled 5f levels of plutonium too high and the empty ones too low, so the real gap may be much wider than r²SCAN's, as it was by 1.5 to 2 eV in our tests of three dioxides.", "With spin–orbit coupling a gap in r²SCAN is usually too narrow, so it needn't be nearer the real one than the gap without."], "caution": "Some of these results are doubtful; see the notes after them.", "structure": {"cell": {"a": 8.586, "c": 8.583}, "sites": [["K", "8f", 0.25, 0.25, 0.25], ["Bi", "2a", 0, 0, 0], ["Pu", "2b", 0, 0, 0.5], ["Pu", "4c", 0, 0.5, 0], ["O", "4d", 0, 0.5, 0.25], ["O", "4e", 0, 0, 0.2657], ["O", "8i", 0.2689, 0, 0], ["O", "8j", 0.2664, 0.5, 0]], "relaxed_in": "r²SCAN", "starting_structure": "a calculated one from the Alexandria database"}, "values": {"magnetic_order": "ferrimagnetic", "kind_of_order_is_decided_in_this_method": true, "net_moment_μB_per_formula_unit": 5.0, "magnetisation_T": 0.18, "site_moments_μB": {"Pu1": -1.02, "Pu2": 2.72, "O1": -0.12, "O4": 0.04, "O2": 0.05, "O3": -0.13}, "with_spin_orbit": {"sizes_of_spin_moments_μB": {"Pu": {"from": 0.88, "to": 2.53}}, "net_spin_moment_μB_per_formula_unit": 4.71}, "without_it_on_the_same_k_points": {"sizes_of_spin_moments_μB": {"Pu": {"from": 1.02, "to": 2.72}}, "net_spin_moment_μB_per_formula_unit": 5.0}}, "ground_state": {"method": "r²SCAN", "program": "dft", "energy_above_hull_meV_per_atom": 27}, "notes_on_the_results": {"notes": ["By their coarse meshes of k-points, the list's energies can be several meV off.", "The crystal's relaxation began in space group Im-3m with 20 atoms in the primitive cell, and didn't keep that symmetry.", "Spins are opposed in all of the Pu1–Pu2 pairs at 4.29 Å and in all at 6.07 Å. The pairs that O bridges at over 140° are Pu–O–Pu at 4.29 Å (180°), 2/3 opposed.", "This is the lowest state found from 20 collinear starts. The list's distances and energies, per Pu, are from rougher runs with fewer k-points, on one structure close to the final one. With the two compared states relaxed and with the full k-points, this state lies 5.4 meV per Pu below parallel spins. The list leaves out further states, from +8.6 up.", "The starting structure's symmetry leaves electrons in a partly filled degenerate level, so strains that split it were tried too, and led to this state. Parallel spins weren't found with the same distortion, so the small difference between the two may hold more than a coupling of the spins.", "Spin–orbit coupling, which the search of orders leaves out, splits an f shell's levels by itself, so the real crystal may gain nothing by distorting."]}}